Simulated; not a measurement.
{"formula": "Ag2TiF6", "space_group": "P4_2/mnm", "property": "point defect", "of": {"defect": "F vacancy", "site": ["F", "4f", 0.2548, 0.2548, 0]}, "method": {"name": "r²SCAN supercell at one k-point, searched from several starting structures in PBEsol, corrected for its size, and set against HSE06's band edges", "program": "VASP 6.6.1, with our DFT code for the band edges and the permittivity, and pydefect 0.10.1 for the correction", "known_error": "Seven anion vacancies' levels were 0.6 eV from measured ones on average; formation energies were 0.5 eV off for Schottky and Frenkel pairs, nearly all in halides, and a like calculation of neutral oxygen vacancies was 0.8 eV off."}, "notes": ["The remaining notes are on the crystal's structure and ground state.", "r²SCAN puts Cu's and Ag's filled d levels too high, so such a compound's gap is typically 1 to 2 eV too narrow, and can close."], "caution": "Some of these results are doubtful; see the notes after them.", "structure": {"cell": {"a": 5.188, "c": 10.321}, "sites": [["Ag", "4e", 0, 0, 0.3406], ["Ti", "2a", 0, 0, 0], ["F", "4f", 0.2548, 0.2548, 0], ["F", "8j", 0.3226, 0.3226, 0.3683]], "relaxed_in": "r²SCAN", "starting_structure": "a calculated one from the Alexandria database"}, "values": {"host_band_gap_eV": 4.22, "stable_charges": [1, 0, -1], "transition_levels": [{"charges": "+1/0", "above_valence_band_eV": 3.02, "below_conduction_band_eV": 1.21}, {"charges": "0/-1", "above_valence_band_eV": 3.09, "below_conduction_band_eV": 1.13}], "formation_energy_with_fermi_level_at_valence_band_top_eV": {"+1": -0.65, "0": 2.37, "-1": 5.46}, "formation_energy_with_fermi_level_in_mid_gap_eV": 1.46, "growth_for_these_energies": {"favours_the_defect": "most", "chemical_potentials_from_elements_at_0_K_eV": {"F": -2.57}, "in_equilibrium_with": ["elemental Ag", "solid AgTiF₅ (structure by analogy)"]}, "opposite_growth": {"chemical_potentials_from_elements_at_0_K_eV": {"F": -1.41}, "in_equilibrium_with": ["solid AgTiF₅ (structure by analogy)", "solid AgF₂ from the Materials Project"], "adds_to_formation_energy_eV": 1.16}, "unpaired_electrons": {"+1": 0, "0": 1, "-1": 0}, "capture_of_a_carrier": {"charge_before": 0, "captures": "hole", "zero_phonon_line_eV": 3.02, "relaxation_energy_eV": 1.46, "mean_phonon_energy_meV": 36, "huang_rhys_factor": null, "classical_barrier_to_nonradiative_capture_eV": 0.42, "emission_peak_if_radiative_eV": 1.56, "emission_width_at_300_K_eV": 0.7}}, "ground_state": {"method": "r²SCAN", "program": "our DFT code", "energy_above_hull_meV_per_atom": 11, "magnetic_order": "none"}, "notes_on_the_results": {"notes": ["Charges from +1 to −1 were calculated, in a supercell of 72 atoms whose images lie 10.4 Å apart. There, at one mean-value k-point, away from Γ, VASP relaxed seven defect structures with PBEsol, and then, with r²SCAN, the best at each charge that the defect held. A relaxation stops, often at its first step in the second functional, once it is predicted to gain under 4 meV more in the first or 8 meV in the second, and that gain is counted. One that runs out of steps may have up to 50 meV left. The size correction (after Kumagai and Oba) uses a static permittivity of 7.8 to 8.9 by axis. Of two sites it is on the one that is lowest at a charge of +1, by 0.08 eV in PBEsol. Its other charges were started only there, and on another site its levels may differ.", "Aligned by the mean electrostatic potential, HSE06's valence-band top lies 1.02 eV below r²SCAN's, and its conduction-band bottom 0.68 eV above r²SCAN's, whose gap is 2.52 eV with the supercell's settings. Unless it is said below, a deep level stays put while those edges move, so its depth changes by that edge's shift.", "At a charge of +1, its nearest Ti (at first 1.87 Å away) moves about 0.4 Å outwards. At a charge of 0, with one unpaired electron and 74% of the atoms' spin on one Ti and two Ag, its nearest Ti (at first 1.87 Å away) moves about 0.05 Å inwards. At a charge of −1, one Ag atom nearby moves 1.2 Å towards the site, and then has 3 F at 2.43 to 2.65 Å, 1 Ag at 2.62 Å and 1 Ti at 2.94 Å, while one other Ag atom moves 1.2 Å towards the site.", "At a charge of 0 the defect can capture a hole from the valence-band top, which frees 3.02 eV. The atoms then move, by 13.3 amu^½ Å in mass-weighted distance, and give 1.46 eV to phonons, so the emission peaks at 1.56 eV. Of that relaxation, 0.46 eV is the correction for the cell's size, mostly for the ions' polarisation beyond it. The motion and its forces are only those within the cell. By the forces that set off that motion, the phonons' mean energy is 36 meV, and so the Huang–Rhys factor is 40. That makes the band 0.54 eV wide at half its height in the cold, and 0.70 eV at 300 K. The two states' parabolas cross 0.42 eV up, which is the classical barrier to capture without light. Any error in HSE06's gap passes into these energies. Stiff modes rule the phonons' mean energy, and far softer ones the atoms' motion, so that Huang–Rhys factor can't be trusted. The hole is taken from its band's edge, though by this method it first traps itself in this crystal, by 1.09 eV, which would lower the zero-phonon line by as much. In our tests in GaN, this method's emission peaks were 0.15 to 0.9 eV too low.", "F₂ is taken as no richer than at 1000 K and 1 bar, and all else is at 0 K. With the Fermi level less than 0.65 eV above the valence-band top its energy is below zero, so it would form until it had pushed the Fermi level back.", "The charge 0 is stable by only 0.04 eV, which is within this method's error, so it may not be stable at all. Only the nearest neighbours are listed, so longer bonds may be left out. HSE06 often makes so wide a gap too narrow, by a few tenths of an eV or, in the widest, by over 2 eV, so levels may lie further from one edge or both than is given, and one just inside the true gap may be missed. The edges' error also passes into the formation energies of charged states, and of those with a shallow or localised carrier.", "The remaining notes are on the crystal's structure and ground state.", "The crystal lies 11 meV per atom above another structure of this formula, one built by analogy with a form of Li₂HfF₆, in space group P-31m."]}, "run_times": {"this_property": ["Our DFT code, r²SCAN single point, 2 runs (18 atoms): 8 s (36 k-points) and 12 s (150 k-points) on 4 vCPUs (Intel Xeon).", "Our DFT code, HSE06 single point with band energies (18 atoms, 75 k-points, bands at 1 k-point): 80 s on 16 vCPUs (Intel Xeon).", "Our DFT code, r²SCAN single point with band energies (18 atoms, 64 k-points, bands at 4 k-points): 11 s on 4 vCPUs (Intel Xeon).", "Our DFT code, r²SCAN DFPT Γ-point phonons, permittivity and Born charges with their ground state (18 atoms, 64 k-points, further k-points of its own for the field's response): 52 s on 16 vCPUs (AMD EPYC).", "pydefect, finite-size charge corrections, 8 runs: 2 to 4 s each on 4 vCPUs, summing to 20 s.", "Its runs, timed or not, include those on the perfect crystal, and any on an element, but not those behind its hull of competing phases."]}}